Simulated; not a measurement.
{"material": "amorphous Sb₅₇Te₂₈Se₁₅", "family": "selector and phase-change alloys", "design": {"base": "Sb", "second": "Te", "second_percent": 28, "third": "Se", "third_percent": 15, "fourth": null, "fourth_percent": 0}, "nominal_atomic_percent": {"Sb": 57.0, "Se": 15.0, "Te": 28.0}, "method": "One cell of this glass, which learned potentials quenched from the melt and DFT then relaxed. One cell's values scatter about the glass's. The melts were cooled under a load, which was chosen to bring six trial glasses near their measured densities. So fast a quench leaves more disorder than a real glass has, and the composition may really crystallise or unmix. VASP then calculated the cells in r²SCAN+rVV10 at one k-point, without spin. A cell counts as relaxed if no force is over 0.15 eV/Å. A learned potential proposes how the ions follow a strain or a field, and directions in which it slides are pinned. That can leave one cell's modulus a fifth too high. The moduli are Voigt's averages, an upper bound. Neighbours are counted within 0.4 Å of the sum of their covalent radii but not across four-membered rings, and their means are over the atoms. The mean bond length averages each kind of bond's median. The formation energy is from the elements' crystals and molecules, whose runs had their own cutoff and k-meshes, with no correction. The electrons' responses are plain r²SCAN's. The spectrum is of independent electrons on a finer mesh, with the empty bands raised by HSE06's shift. Tauc's line is fitted where α is 100,000 to 400,000 per cm. The index is at 1550 nm, from that spectrum alone. The index leaves out the defects' absorption, below the Tauc gap or under 0.25 eV in r²SCAN. A nearly gapless cell's index can be a fifth from the others'.", "check_against_measurements": {"summary": "Against measurements on chalcogenide films and glasses, this method's mean error, and its root-mean-square error in a change, were: density 3% low and 4% (32 cases, and 1 with no value); Young's modulus 14% low and 20% (32 cases); index 7% high and 11% (18 cases); dielectric constant κ 4% high and 24% (8 cases, and 2 with no value); Tauc gap 22% low and 29% (27 cases). Over amorphous materials of all sorts, they were 1% high and 2% for 50 bond lengths, and 1% high and 13% for 53 coordination numbers. Between like materials the Tauc gap did no better than predicting no change. There were too few cases to judge dielectric constant κ. No formation energy or thermal conductivity was compared.", "properties": {"density": {"bar": "met", "least_change_taken_as_resolved": "10%"}, "Young's modulus": {"bar": "missed, with an error in a change of 20%, against a bar of 13% and 44% for predicting no change", "least_change_taken_as_resolved": "22%"}, "refractive index": {"bar": "missed, with an error in a change of 11%, against a bar of 3.5% and 22% for predicting no change", "least_change_taken_as_resolved": "13%"}, "mean bond length": {"bar": "missed, with an error in a change of 2.7% among films, against a bar of 2% and 22% for predicting no change", "least_change_taken_as_resolved": "4%"}, "mean coordination number": {"bar": "missed, with an error in a change of 13% (15% among films), against a bar of 10% and 69% for predicting no change", "least_change_taken_as_resolved": "17%"}}, "failed": {"Tauc gap, between like materials": "an error in a change of 29%, against a bar of 9% and 24% for predicting no change"}}, "atoms_in_the_cell": {"Sb": 56, "Se": 15, "Te": 28}, "density_g_per_cm3": 5.725, "youngs_modulus_gpa": 21.444, "mean_coordination": 2.768, "mean_bond_length_angstrom": 2.828, "formation_energy_ev_per_atom": -0.003, "refractive_index": 4.876, "tauc_gap_ev": 0.641, "bulk_modulus_gpa": 17.452, "shear_modulus_gpa": 8.278, "hse06_gap_between_levels_at_gamma_ev": 0.645, "failures": ["It gave no response to a field. The electrons didn't reach self-consistency."], "structure_from_the_learned_potential": {"cubic_cell_side_angstrom": 14.651, "positions_angstrom": {"Sb": [[7.924, 4.857, 11.964], [6.255, 9.116, 12.416], [11.245, 14.25, 3.718], [0.848, 9.727, 8.131], [12.281, 2.202, 4.193], [9.767, 0.016, 1.303], [3.375, 10.482, 9.335], [10.75, 9.352, 6.184], [5.572, 2.913, 13.882], [7.866, 12.823, 12.175], [2.332, 9.097, 12.438], [13.071, 10.631, 9.356], [14.324, 6.273, 0.307], [7.981, 12.117, 3.804], [0.07, 6.842, 7.214], [13.312, 0.743, 13.133], [4.968, 12.378, 12.024], [1.467, 10.319, 2.754], [1.693, 2.979, 6.756], [13.729, 11.547, 3.852], [7.493, 6.558, 4.114], [10.033, 13.728, 7.824], [8.448, 1.476, 9.818], [2.702, 13.842, 5.656], [10.778, 5.056, 7.758], [13.426, 13.672, 1.949], [12.987, 8.457, 13.644], [10.476, 10.046, 11.834], [12.146, 8.007, 8.498], [0.338, 14.344, 8.89], [2.434, 6.699, 5.115], [11.154, 2.11, 14.511], [4.331, 0.936, 9.23], [6.864, 8.872, 9.621], [6.249, 5.636, 7.503], [13.462, 8.549, 5.192], [5.026, 0.793, 3.238], [14.533, 8.365, 11.198], [4.724, 12.368, 0.253], [4.344, 3.709, 2.894], [0.008, 5.517, 10.644], [13.139, 12.513, 12.617], [2.441, 6.649, 14.057], [1.897, 0.749, 12.988], [6.149, 13.366, 6.488], [8.678, 9.184, 13.977], [8.51, 6.465, 9.624], [5.08, 9.692, 3.34], [12.242, 6.333, 3.876], [1.718, 11.017, 5.657], [9.258, 2.733, 6.589], [5.631, 6.351, 12.989], [1.97, 13.358, 0.394], [7.222, 6.43, 0.737], [12.537, 1.159, 10.359], [11.028, 10.552, 3.419]], "Se": [[7.812, 0.231, 5.212], [4.444, 0.381, 12.039], [10.889, 13.799, 10.367], [11.398, 1.208, 7.192], [7.819, 11.358, 6.305], [6.844, 7.872, 6.24], [5.346, 12.472, 3.482], [0.977, 7.813, 2.819], [6.978, 3.85, 1.282], [10.163, 6.669, 5.444], [7.653, 9.484, 2.964], [9.902, 3.248, 4.116], [6.524, 13.904, 9.09], [6.848, 4.241, 5.392], [2.795, 13.352, 8.325]], "Te": [[9.041, 10.644, 9.472], [4.257, 9.572, 0.635], [4.151, 9.949, 6.63], [12.162, 12.043, 6.926], [13.326, 4.344, 6.581], [4.769, 6.721, 2.977], [2.458, 4.877, 11.836], [14.557, 10.647, 14.484], [13.244, 4.626, 12.905], [1.391, 2.17, 9.745], [11.12, 8.157, 1.969], [7.886, 11.829, 0.183], [0.186, 0.455, 5.933], [6.083, 0.504, 0.644], [13.154, 2.988, 1.647], [4.277, 1.827, 6.313], [6.23, 3.246, 9.724], [2.217, 0.34, 2.683], [1.571, 4.224, 3.957], [9.695, 5.982, 13.966], [11.297, 12.395, 0.495], [10.631, 3.435, 10.483], [10.886, 7.34, 11.023], [3.582, 7.795, 10.222], [3.375, 5.417, 7.637], [3.021, 3.446, 0.414], [8.233, 0.993, 12.627], [1.184, 12.99, 11.524]]}}, "structure_relaxed_by_dft": {"cubic_cell_side_angstrom": 14.974, "positions_angstrom": {"Sb": [[7.784, 5.248, 12.338], [6.677, 9.516, 12.783], [11.905, 14.65, 3.824], [0.87, 9.841, 8.199], [12.486, 2.482, 4.081], [10.386, 14.506, 1.365], [3.156, 10.736, 9.761], [11.06, 9.662, 6.19], [5.702, 2.933, 14.397], [7.905, 13.258, 11.609], [2.508, 9.141, 12.841], [13.411, 10.821, 9.416], [14.681, 6.164, 0.215], [8.414, 12.085, 4.195], [14.827, 6.921, 7.488], [13.238, 1.248, 13.211], [5.16, 12.54, 12.456], [1.253, 9.992, 2.403], [1.741, 2.972, 6.946], [14.224, 11.436, 3.928], [7.531, 6.742, 4.271], [10.058, 14.017, 7.714], [8.347, 1.672, 9.864], [2.626, 13.847, 6.045], [10.776, 5.121, 7.821], [14.297, 13.922, 2.411], [13.465, 8.481, 13.989], [10.857, 10.151, 12.214], [12.312, 8.223, 8.739], [0.251, 14.82, 9.157], [2.215, 6.652, 5.227], [10.916, 1.976, 14.787], [4.291, 1.002, 9.445], [7.116, 9.211, 9.96], [6.178, 5.783, 7.617], [13.656, 8.542, 5.362], [5.359, 1.138, 3.448], [0.023, 8.582, 11.536], [5.639, 12.747, 0.339], [4.377, 3.86, 2.971], [0.212, 5.76, 10.805], [12.788, 13.432, 12.623], [2.472, 6.661, 14.442], [2.071, 0.243, 13.562], [6.293, 13.644, 6.494], [9.123, 9.258, 14.277], [8.552, 6.688, 9.932], [5.195, 9.995, 3.461], [12.229, 6.438, 4.049], [1.848, 11.029, 5.76], [9.384, 2.757, 6.596], [5.616, 6.899, 13.325], [2.814, 13.241, 0.663], [6.971, 6.847, 0.924], [12.515, 1.626, 10.374], [11.41, 10.8, 3.374]], "Se": [[8.48, 14.886, 5.527], [4.399, 0.186, 12.387], [11.249, 14.342, 10.351], [11.471, 1.199, 7.185], [7.874, 11.548, 6.727], [6.709, 8.036, 6.35], [6.018, 12.813, 3.604], [0.544, 7.563, 2.686], [6.993, 4.225, 1.344], [10.155, 6.868, 5.605], [7.767, 9.618, 3.216], [9.989, 3.236, 4.097], [6.426, 14.314, 9.147], [6.859, 4.402, 5.523], [2.569, 13.647, 8.747]], "Te": [[9.457, 10.795, 9.837], [4.641, 10.068, 0.68], [4.396, 10.803, 7.205], [12.383, 12.243, 6.994], [13.421, 4.367, 7.21], [4.786, 7.113, 2.92], [2.531, 4.968, 12.198], [0.265, 10.598, 14.768], [13.451, 4.918, 12.831], [1.379, 2.267, 10.01], [11.384, 8.294, 2.08], [9.415, 12.405, 13.845], [0.242, 0.444, 6.125], [6.73, 0.789, 0.968], [12.919, 3.196, 1.431], [4.298, 1.796, 6.587], [6.102, 3.372, 10.001], [2.776, 0.063, 2.901], [1.597, 4.052, 4.1], [9.677, 6.362, 14.145], [12.485, 12.731, 0.554], [10.45, 3.608, 10.599], [11.075, 7.326, 11.167], [3.724, 8.006, 10.434], [3.281, 5.597, 7.687], [3.111, 3.273, 0.542], [8.22, 0.946, 12.607], [0.675, 13.221, 11.96]]}}, "run_times": ["melt and quench on a learned NEP in LAMMPS, and an anneal on PET-MAD-S 1.6, 6 runs (99 to 101 atoms): 1,009 to 1,516 s each on 4 vCPUs (AMD EPYC).", "r²SCAN+rVV10 relaxation in VASP, 6 runs (99 to 101 atoms): 1,017 to 1,997 s each on 16 vCPUs (AMD EPYC).", "a step, with no result, 4 runs: 132 to 14,068 s each on 16 vCPUs (AMD EPYC).", "r²SCAN+rVV10 elastic constants in VASP, 6 runs (99 to 101 atoms): 774 to 1,726 s each on 16 vCPUs (AMD EPYC, Intel Xeon).", "HSE06 levels in VASP, 4 runs (99 to 101 atoms): 147 to 375 s each on 16 vCPUs (AMD EPYC, Intel Xeon).", "r²SCAN optical spectrum in VASP, 4 runs (99 to 101 atoms): 408 to 1,014 s each on 16 vCPUs (AMD EPYC, Intel Xeon)."]}